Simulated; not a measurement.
{"subject": "Diffusion of La along the Σ3 (112)[1-10] symmetric tilt boundary of Mo (bcc)", "series": ["Solutes and the host's own atoms diffusing along the Σ3 (112)[1-10] symmetric tilt boundary of Mo (bcc), in which the moving element changes", "Diffusion of La along grain boundaries of Mo (bcc), in which the boundary changes", "Diffusion of La along the Σ3 (112)[1-10] symmetric tilt boundary of metals, in which the host changes"], "method": "Plane-wave PAW r²SCAN, at a cutoff of 450 eV, with no spin–orbit coupling, zero-point energy, tunnelling or entropy. The periodic cell has 120 sites and one defect, 8.9 Å from its images. Its size is fixed, as are the atoms at its second boundary, 12.9 Å away. The perfect crystal's cell has 128 sites, and meshes that are about as dense. A learned potential proposed the defect's forms and the hops between them, some of several atoms at once, within about 4.5 Å of the boundary. An optimiser of ours then relaxed on r²SCAN's forces the forms that might be lowest, and the forms and saddles of the lowest routes, aiming at 0.03 eV/Å, on 6 k-points and with a Gaussian smearing of 0.25 eV. Those runs had no spin. It passed by those of the host's hops that the potential, corrected by the case's DFT results, put about 0.3 eV or more under their route's top. Hops in which atoms pass from site to site in a ring round the cell were left out. Each relaxed hop was traced from end to end, in steps that move no atom by more than about 1 Å, so a short one may have no points but its ends and its top. No frequencies were calculated. Each energy is a single point on 30 k-points, with a search for lower electronic states, extrapolated from a smearing of 0.15 eV. There the program solves a few k-points and interpolates to the rest, and the search's trials take a coarser mesh. The other methods are such single points on r²SCAN's deciding structures, on 30 k-points, scaled to their own volume of Mo: PBEsol (300 eV, lengths × 0.9932) and RPBE (300 eV, lengths × 1.008). Lengths, charges and moments are r²SCAN's. A route is a chain of hops that carries La on without end, at least partly along the named direction, and its migration barrier is its highest point over that defect's lowest form. A guest and its vacancy or extra atom travel together, within about half the cell's width, so routes on which they part are left out. Each activation energy counts from the lowest state in its own cell, so where the boundary binds the mover it can have a higher one than the crystal and still carry more. An activation energy adds the cost of forming that defect from the lowest state of La in the same cell, with the host's atoms taken from or given to the perfect crystal.", "known_errors": "In random cases without a gap, a second search, twice as hard and on another potential, changed the easiest direction's value by 0.03 eV on average (2% of the mean value), and by over 0.1 eV in 4 of 32, and the other direction's by 0.02 eV on average (1% of the mean value), and by over 0.1 eV in 3 of 32. In tests, mostly of metals' grain boundaries, a new search in a cell of about twice the area changed the easiest direction's value by 0.15 eV on average (8% of the mean value), and by over 0.1 eV in 7 of 12, and the other direction's by 0.13 eV on average (6% of the mean value), and by over 0.1 eV in 3 of 11. One ordered boundary or interface at 0 K isn't a real one, which is more disordered and has many routes.", "lab_check": "This sort missed its lab check, of activation energies in metals. Differences between guests in one metal were off by 0.41 eV, or 148% of their measured size. Differences between metals' self-diffusion were off by 0.50 eV, or 54% of their measured size. Most guests' measurements are of the triple product, which includes segregation, and were compared with the route's top over the guest in the perfect crystal. The median of three of our higher-energy boundaries stood for a polycrystal. Each was taken in its easiest direction, though a real polycrystal needs the harder ones too.", "clean_boundary": {"method": "r²SCAN", "crystal": "bcc", "sigma": 3, "disorientation_deg": 60.0, "energy_J_m2": 0.627, "excess_volume_A": 0.07, "work_of_separation_J_m2": 5.64, "roomiest_hole_radius_A": 1.95, "roomiest_hole_radius_in_the_bulk_A": 1.76, "repeat_in_coincidence_cells": 1, "found_by": "A search of 3,682 trials on interatomic potentials, ranked by the learned PET-MAD, varied the grains' slide, the boundary's number of atoms and its repeat, at the crystal's composition. r²SCAN relaxed the lowest candidates, and this is the lowest of those that ended soundly, or the simplest that ties with it."}, "in_the_perfect_crystal": [{"defect": "La on a site", "searched": {"PET-MAD": {"starts": 5, "forms": 1}, "r²SCAN": {"forms": 1}}, "forms": [{"form": "A", "La": {"neighbours_A": {"Mo": [2.79, 2.79, 2.79, 2.79, 2.79, 2.79, 2.79, 2.79, 3.23, 3.23, 3.23, 3.23, 3.23, 3.23]}, "next_atom_beyond_those_A": 4.47, "Voronoi_volume_A3": 16.8, "from_the_nearest_Mo_site_A": 0.0, "Bader_charge_e": 0.42}, "over_the_lowest_form_eV": {"r²SCAN": 0.0}}], "lowest_form_over_the_lowest_state_of_La_here_eV": {"r²SCAN": 0.0, "PBEsol": 0.0, "RPBE": 0.0}}, {"defect": "La in place of Mo, with one Mo vacancy", "searched": {"PET-MAD": {"starts": 25, "forms": 6, "paths": 15}, "r²SCAN": {"forms": 2, "paths": 1}}, "forms": [{"form": "A", "La": {"neighbours_A": {"Mo": [2.77, 2.77, 2.78, 2.78, 2.78, 2.78]}, "next_atom_beyond_those_A": 3.44, "Voronoi_volume_A3": 21.0, "from_the_nearest_Mo_site_A": 1.36, "Bader_charge_e": 0.7}, "emptiest_Mo_site_before_it_was_emptied": {"neighbours_A": {"Mo": [2.73, 2.73, 2.73, 2.73, 2.73, 2.73, 2.73, 2.73, 3.15, 3.15, 3.15, 3.15, 3.15, 3.15]}, "next_atom_beyond_those_A": 4.46, "Voronoi_volume_A3": 15.6}, "nearest_atom_to_that_site_now_A": 1.37, "La_to_that_A": 1.37, "over_the_lowest_form_eV": {"r²SCAN": 0.0}}, {"form": "B", "La": {"neighbours_A": {"Mo": [2.77, 2.77, 2.79, 2.79, 2.8, 2.8, 2.82, 2.82, 3.21, 3.21, 3.23, 3.23, 3.25, 3.25]}, "next_atom_beyond_those_A": 4.44, "Voronoi_volume_A3": 16.8, "from_the_nearest_Mo_site_A": 0.05, "Bader_charge_e": 0.43}, "emptiest_Mo_site_before_it_was_emptied": {"neighbours_A": {"Mo": [2.73, 2.73, 2.73, 2.73, 2.73, 2.73, 2.73, 2.73, 3.15, 3.15, 3.15, 3.15, 3.15, 3.15]}, "next_atom_beyond_those_A": 4.46, "Voronoi_volume_A3": 15.6}, "nearest_atom_to_that_site_now_A": 2.67, "La_to_that_A": 4.41, "over_the_lowest_form_eV": {"r²SCAN": 1.47}}], "lowest_form_over_the_lowest_state_of_La_here_eV": {"r²SCAN": 1.51, "PBEsol": 1.65, "RPBE": 1.36}, "main_hops": [{"hop": 1, "between_forms": ["A", "B"], "atoms_that_move_A": [["Mo", 2.7], ["La", 1.32]], "La_at_the_top": {"neighbours_A": {"Mo": [2.75, 2.75, 2.76, 2.85, 2.88, 2.88, 2.97, 3.07, 3.13, 3.17, 3.17, 3.31, 3.31, 3.32]}, "next_atom_beyond_those_A": 4.27, "Voronoi_volume_A3": 17.8, "Bader_charge_e": 0.55}, "top_over_its_two_ends_eV": {"r²SCAN": [2.47, 1.01]}, "top_over_the_lowest_form_eV": {"r²SCAN": 2.47}}], "lowest_route_in_any_direction": {"hops_in_a_repeat": 4, "repeat_A": 3.15, "highest_hop": 1, "migration_barrier_eV": {"r²SCAN": 2.47, "PBEsol": 2.24, "RPBE": 2.2}}}, {"defect": "La as an interstitial, or on a site beside an interstitial Mo atom", "not_calculated": "The learned potential put this defect's forms, and any routes that it found, over 1 eV above another's."}], "at_the_boundary": [{"defect": "La on a site", "searched": {"PET-MAD": {"starts": 20, "forms": 4}, "r²SCAN": {"forms": 2}}, "forms": [{"form": "A", "La": {"height_A": 1.19, "neighbours_A": {"Mo": [2.72, 2.82, 2.82, 2.82, 2.84, 2.84, 2.84, 2.92, 3.2, 3.21, 3.29, 3.29, 3.29]}, "next_atom_beyond_those_A": 3.71, "Voronoi_volume_A3": 17.6, "from_the_nearest_Mo_site_A": 0.17, "Bader_charge_e": 0.5}, "over_the_lowest_form_eV": {"r²SCAN": 0.0}}], "lowest_form_over_the_lowest_state_of_La_here_eV": {"r²SCAN": 0.0, "PBEsol": 0.0, "RPBE": 0.0}}, {"defect": "La in place of Mo, with one Mo vacancy", "searched": {"PET-MAD": {"starts": 111, "forms": 80, "paths": 338}, "r²SCAN": {"forms": 10, "paths": 8, "further_tops_looked_at": 12}}, "forms": [{"form": "A", "La": {"height_A": 0.01, "neighbours_A": {"Mo": [2.65, 2.65, 2.97, 2.97, 3.11, 3.11, 3.12, 3.13]}, "next_atom_beyond_those_A": 3.53, "Voronoi_volume_A3": 21.7, "from_the_nearest_Mo_site_A": 1.35, "Bader_charge_e": 0.82}, "emptiest_Mo_site_before_it_was_emptied": {"height_A": 1.36, "neighbours_A": {"Mo": [2.69, 2.71, 2.71, 2.72, 2.73, 2.73, 2.77, 2.77, 3.13, 3.14, 3.14, 3.17, 3.17]}, "next_atom_beyond_those_A": 3.85, "Voronoi_volume_A3": 15.9}, "nearest_atom_to_that_site_now_A": 1.37, "La_to_that_A": 1.37, "over_the_lowest_form_eV": {"r²SCAN": 0.0}}, {"form": "B", "La": {"height_A": 1.92, "neighbours_A": {"Mo": [2.72, 2.75, 2.8, 2.8, 2.86, 2.89]}, "next_atom_beyond_those_A": 3.37, "Voronoi_volume_A3": 21.3, "from_the_nearest_Mo_site_A": 1.33, "Bader_charge_e": 0.72}, "emptiest_Mo_site_before_it_was_emptied": {"height_A": 1.36, "neighbours_A": {"Mo": [2.69, 2.71, 2.71, 2.72, 2.73, 2.73, 2.77, 2.77, 3.13, 3.14, 3.14, 3.17, 3.17]}, "next_atom_beyond_those_A": 3.85, "Voronoi_volume_A3": 15.9}, "nearest_atom_to_that_site_now_A": 1.4, "La_to_that_A": 1.4, "over_the_lowest_form_eV": {"r²SCAN": 0.83}}, {"form": "C", "La": {"height_A": 2.55, "neighbours_A": {"Mo": [2.74, 2.74, 2.78, 2.78, 2.79, 2.81]}, "next_atom_beyond_those_A": 3.43, "Voronoi_volume_A3": 21.1, "from_the_nearest_Mo_site_A": 1.34, "Bader_charge_e": 0.69}, "emptiest_Mo_site_before_it_was_emptied": {"height_A": 2.61, "neighbours_A": {"Mo": [2.71, 2.71, 2.72, 2.73, 2.73, 2.73, 2.73, 2.76, 3.14, 3.14, 3.14, 3.14, 3.15, 3.19]}, "next_atom_beyond_those_A": 4.44, "Voronoi_volume_A3": 15.6}, "nearest_atom_to_that_site_now_A": 1.39, "La_to_that_A": 1.39, "over_the_lowest_form_eV": {"r²SCAN": 1.28}}, {"form": "D", "La": {"height_A": 1.29, "neighbours_A": {"Mo": [2.74, 2.74, 2.75, 2.99, 3.0, 3.01, 3.03, 3.03, 3.03, 3.23, 3.42, 3.48, 3.51, 3.51]}, "next_atom_beyond_those_A": 4.07, "Voronoi_volume_A3": 19.1, "from_the_nearest_Mo_site_A": 0.45, "Bader_charge_e": 0.65}, "emptiest_Mo_site_before_it_was_emptied": {"height_A": 1.36, "neighbours_A": {"Mo": [2.69, 2.71, 2.71, 2.72, 2.73, 2.73, 2.77, 2.77, 3.13, 3.14, 3.14, 3.17, 3.17]}, "next_atom_beyond_those_A": 3.85, "Voronoi_volume_A3": 15.9}, "nearest_atom_to_that_site_now_A": 1.6, "La_to_that_A": 5.02, "host_atoms_well_off_their_sites": 1, "over_the_lowest_form_eV": {"r²SCAN": 1.53}}, {"form": "E", "La": {"height_A": 2.39, "neighbours_A": {"Mo": [2.66, 2.66, 2.7, 2.74, 2.94, 2.95, 2.99, 3.0, 3.22, 3.25, 3.26, 3.29]}, "next_atom_beyond_those_A": 3.46, "Voronoi_volume_A3": 18.1, "from_the_nearest_Mo_site_A": 0.36, "Bader_charge_e": 0.45}, "emptiest_Mo_site_before_it_was_emptied": {"height_A": 1.36, "neighbours_A": {"Mo": [2.69, 2.71, 2.71, 2.72, 2.73, 2.73, 2.77, 2.77, 3.13, 3.14, 3.14, 3.17, 3.17]}, "next_atom_beyond_those_A": 3.85, "Voronoi_volume_A3": 15.9}, "nearest_atom_to_that_site_now_A": 2.61, "La_to_that_A": 2.79, "over_the_lowest_form_eV": {"r²SCAN": 1.98}}, {"form": "F", "La": {"height_A": 1.35, "neighbours_A": {"Mo": [2.72, 2.73, 2.76, 2.77, 2.83, 2.97, 2.98, 3.0, 3.23, 3.29, 3.3]}, "next_atom_beyond_those_A": 3.44, "Voronoi_volume_A3": 18.6, "from_the_nearest_Mo_site_A": 0.31, "Bader_charge_e": 0.5}, "emptiest_Mo_site_before_it_was_emptied": {"height_A": 2.61, "neighbours_A": {"Mo": [2.71, 2.71, 2.72, 2.73, 2.73, 2.73, 2.73, 2.76, 3.14, 3.14, 3.14, 3.14, 3.15, 3.19]}, "next_atom_beyond_those_A": 4.44, "Voronoi_volume_A3": 15.6}, "nearest_atom_to_that_site_now_A": 2.66, "La_to_that_A": 2.87, "over_the_lowest_form_eV": {"r²SCAN": 2.13}}, {"form": "G", "La": {"height_A": 2.5, "neighbours_A": {"Mo": [2.71, 2.74, 2.77, 2.79, 2.81, 2.84, 2.84, 2.85, 3.23, 3.24, 3.25, 3.25, 3.29, 3.32]}, "next_atom_beyond_those_A": 4.35, "Voronoi_volume_A3": 16.9, "from_the_nearest_Mo_site_A": 0.11, "Bader_charge_e": 0.42}, "emptiest_Mo_site_before_it_was_emptied": {"height_A": 1.36, "neighbours_A": {"Mo": [2.69, 2.71, 2.71, 2.72, 2.73, 2.73, 2.77, 2.77, 3.13, 3.14, 3.14, 3.17, 3.17]}, "next_atom_beyond_those_A": 3.85, "Voronoi_volume_A3": 15.9}, "nearest_atom_to_that_site_now_A": 2.42, "La_to_that_A": 4.44, "over_the_lowest_form_eV": {"r²SCAN": 2.31}}], "lowest_form_over_the_lowest_state_of_La_here_eV": {"r²SCAN": 0.7, "PBEsol": 0.83, "RPBE": 0.58}, "main_hops": [{"hop": 1, "between_forms": ["B", "G"], "atoms_that_move_A": [["Mo", 2.65], ["La", 1.29]], "La_at_the_top": {"height_A": 2.42, "neighbours_A": {"Mo": [2.7, 2.76, 2.76, 2.81, 2.84, 2.93, 2.99, 3.09, 3.14, 3.17, 3.22, 3.32, 3.33, 3.36]}, "next_atom_beyond_those_A": 4.28, "Voronoi_volume_A3": 17.8, "Bader_charge_e": 0.53}, "top_over_its_two_ends_eV": {"r²SCAN": [2.21, 0.74]}, "top_over_the_lowest_form_eV": {"r²SCAN": 3.04}}, {"hop": 2, "between_forms": ["one that isn't listed", "B"], "atoms_that_move_A": [["Mo", 2.79], ["La", 1.41]], "La_at_the_top": {"height_A": 1.36, "neighbours_A": {"Mo": [2.83, 2.85, 2.89, 2.91, 2.91, 2.92, 2.94, 3.08, 3.08, 3.08, 3.22, 3.23, 3.42, 3.45]}, "next_atom_beyond_those_A": 4.21, "Voronoi_volume_A3": 18.5, "Bader_charge_e": 0.63}, "top_over_the_lowest_form_eV": {"r²SCAN": 3.06}}, {"hop": 3, "between_forms": ["E", "B"], "atoms_that_move_A": [["Mo", 3.15], ["La", 1.1]], "La_at_the_top": {"height_A": 2.43, "neighbours_A": {"Mo": [2.69, 2.75, 2.82, 2.84, 2.86, 2.91, 2.91, 3.02, 3.09, 3.13, 3.3, 3.34, 3.39]}, "next_atom_beyond_those_A": 4.1, "Voronoi_volume_A3": 18.0, "Bader_charge_e": 0.46}, "top_over_its_two_ends_eV": {"r²SCAN": [1.08, 2.23]}, "top_over_the_lowest_form_eV": {"r²SCAN": 3.07}}, {"hop": 4, "between_forms": ["G", "C"], "atoms_that_move_A": [["Mo", 2.68], ["La", 1.37]], "La_at_the_top": {"height_A": 2.47, "neighbours_A": {"Mo": [2.66, 2.77, 2.77, 2.85, 2.85, 2.95, 2.98, 3.11, 3.14, 3.2, 3.29, 3.35, 3.37]}, "next_atom_beyond_those_A": 3.53, "Voronoi_volume_A3": 18.1, "Bader_charge_e": 0.55}, "top_over_its_two_ends_eV": {"r²SCAN": [0.81, 1.83]}, "top_over_the_lowest_form_eV": {"r²SCAN": 3.11}}, {"hop": 5, "between_forms": ["D", "F"], "atoms_that_move_A": [["Mo", 2.58], ["Mo", 1.12]], "Mo_at_the_top": {"height_A": 1.79, "neighbours_A": {"Mo": [2.66, 2.66, 2.7, 2.71, 2.72, 2.74, 3.04, 3.18, 3.19]}, "next_atom_beyond_those_A": 3.61, "Voronoi_volume_A3": 19.4, "Bader_charge_e": 0.1}, "top_over_its_two_ends_eV": {"r²SCAN": [1.6, 1.0]}, "top_over_the_lowest_form_eV": {"r²SCAN": 3.14}}], "lowest_route_along_[1-10]": {"hops_in_a_repeat": 8, "repeat_A": {"[1-10]": 4.46, "[11-1]": 0.0}, "highest_hop": 4, "migration_barrier_eV": {"r²SCAN": 3.11, "PBEsol": 2.9, "RPBE": 2.85}}, "lowest_route_along_[11-1]": {"highest_hop": 5, "migration_barrier_eV": {"r²SCAN": 3.14, "PBEsol": 2.94, "RPBE": 2.91}}}, {"defect": "La as an interstitial, or on a site beside an interstitial Mo atom", "not_calculated": "The learned potential put this defect's forms, and any routes that it found, over 1 eV above another's."}], "result": {"in the perfect crystal": {"carried_in_r²SCAN_by": "La in place of Mo, with one Mo vacancy", "activation_energy_eV": {"r²SCAN": 3.99, "PBEsol": 3.89, "RPBE": 3.56}}, "along [1-10]": {"carried_in_r²SCAN_by": "La in place of Mo, with one Mo vacancy", "activation_energy_eV": {"r²SCAN": 3.81, "PBEsol": 3.73, "RPBE": 3.43}}, "along [11-1]": {"carried_in_r²SCAN_by": "La in place of Mo, with one Mo vacancy", "activation_energy_eV": {"r²SCAN": 3.84, "PBEsol": 3.77, "RPBE": 3.5}}, "segregation_energy_eV_negative_if_bound": {"r²SCAN": -0.53, "PBEsol": -0.43, "RPBE": -0.46}, "easiest_top_over_the_lowest_state_in_the_perfect_crystal_eV": {"r²SCAN": 3.28, "PBEsol": 3.3, "RPBE": 2.97}, "easiest_direction_less_the_perfect_crystal_eV": {"r²SCAN": -0.17, "PBEsol": -0.16, "RPBE": -0.13}, "agreement": "The methods agree on the sign. In r²SCAN, PBEsol and RPBE the activation energy is lower along the boundary. They span 0.04 eV, or 24% of the largest.", "with_the_segregation_energy_counted": {"about": "That difference plus the segregation energy is the change in the activation energy of the flux of La, while it's dilute and in equilibrium with the perfect crystal. A strongly bound one soon fills its sites, and then gains less.", "easiest_direction_less_the_perfect_crystal_eV": {"r²SCAN": -0.7, "PBEsol": -0.59, "RPBE": -0.59}, "agreement": "The methods agree on the sign. In r²SCAN, PBEsol and RPBE that flux has a lower activation energy along the boundary. They span 0.11 eV, or 16% of the largest."}, "log10_rates": {"about": "The common logarithm of (kT/h) exp(−E/kT), per second, with that activation energy as E. The prefactor is assumed, and entropies and correlation are left out, so it may be off by a few powers of ten.", "at_100_C": {"easiest direction": {"r²SCAN": -38.6, "PBEsol": -37.5, "RPBE": -33.4, "spread": 5.2}, "perfect crystal": {"r²SCAN": -41.0, "PBEsol": -39.6, "RPBE": -35.2, "spread": 5.8}}, "at_400_C": {"easiest direction": {"r²SCAN": -15.4, "PBEsol": -14.8, "RPBE": -12.5, "spread": 2.9}, "perfect crystal": {"r²SCAN": -16.7, "PBEsol": -16.0, "RPBE": -13.5, "spread": 3.2}}}}, "structures": {"of": "La in place of Mo, with one Mo vacancy, at the boundary, relaxed in r²SCAN", "cell_A": [[8.9117, 0.0, 0.0], [4.4559, 8.186, 0.0], [0.0, 0.0, 25.8702]], "boundary_at_z_A": 12.94, "symbols": "Mo Mo Mo Mo Mo Mo Mo Mo Mo Mo Mo Mo Mo Mo Mo Mo Mo Mo Mo Mo Mo Mo Mo Mo Mo Mo Mo Mo Mo Mo Mo Mo Mo Mo Mo Mo Mo Mo Mo Mo Mo Mo Mo Mo Mo Mo Mo Mo Mo Mo Mo Mo Mo Mo Mo Mo Mo Mo Mo Mo Mo Mo Mo Mo Mo Mo Mo Mo Mo Mo Mo Mo Mo Mo Mo Mo Mo Mo Mo Mo Mo Mo Mo Mo Mo Mo Mo Mo Mo Mo Mo Mo Mo Mo Mo Mo Mo Mo Mo Mo Mo Mo Mo Mo Mo Mo Mo Mo Mo Mo Mo Mo Mo Mo Mo Mo Mo Mo La", "lowest_form_A": [[2.23, 0.47, 0.0], [0.0, 2.27, 1.36], [0.0, 2.27, 24.51], [6.68, 0.47, 0.0], [4.46, 2.27, 1.36], [4.46, 2.27, 24.51], [6.68, 3.2, 0.0], [4.46, 5.0, 1.36], [4.46, 5.0, 24.51], [6.68, 5.92, 0.0], [4.46, 7.73, 1.36], [4.46, 7.73, 24.51], [11.14, 3.2, 0.0], [8.91, 5.0, 1.36], [8.91, 5.0, 24.51], [11.14, 5.92, 0.0], [8.91, 7.73, 1.36], [8.91, 7.73, 24.51], [2.23, 1.37, 2.61], [-0.0, 0.45, 3.91], [2.22, 2.27, 5.18], [-0.0, 1.36, 6.48], [2.22, 0.46, 7.77], [-0.0, 2.25, 9.09], [2.22, 1.36, 10.34], [2.32, 2.33, 12.94], [2.22, 1.36, 15.53], [-0.01, 2.25, 16.78], [2.22, 0.46, 18.1], [-0.0, 1.36, 19.4], [2.22, 2.27, 20.69], [-0.0, 0.44, 21.96], [2.23, 1.37, 23.26], [6.68, 1.37, 2.62], [4.46, 0.45, 3.9], [6.68, 2.27, 5.18], [4.45, 1.36, 6.48], [6.68, 0.46, 7.77], [4.45, 2.28, 9.04], [6.68, 1.36, 10.34], [4.45, 0.47, 11.55], [6.58, 2.33, 12.94], [4.45, 0.47, 14.33], [6.67, 1.36, 15.53], [4.45, 2.28, 16.83], [6.68, 0.46, 18.1], [4.45, 1.36, 19.4], [6.68, 2.27, 20.69], [4.45, 0.45, 21.97], [6.68, 1.37, 23.26], [6.68, 4.1, 2.61], [4.45, 3.18, 3.9], [6.68, 5.0, 5.18], [4.45, 4.09, 6.48], [6.69, 3.19, 7.76], [4.45, 5.0, 9.03], [6.68, 4.08, 10.31], [4.45, 3.22, 11.56], [6.66, 4.98, 12.94], [4.45, 3.22, 14.32], [6.68, 4.08, 15.56], [4.45, 5.0, 16.85], [6.69, 3.19, 18.11], [4.45, 4.09, 19.39], [6.68, 5.0, 20.69], [4.45, 3.18, 21.97], [6.68, 4.1, 23.26], [6.68, 6.83, 2.61], [4.45, 5.9, 3.9], [6.68, 7.73, 5.18], [4.45, 6.83, 6.48], [6.68, 5.92, 7.76], [4.45, 7.74, 9.07], [6.64, 6.82, 10.32], [4.45, 5.86, 11.57], [6.88, 7.63, 12.94], [4.45, 5.86, 14.3], [6.64, 6.82, 15.55], [4.45, 7.74, 16.8], [6.68, 5.92, 18.11], [4.45, 6.83, 19.39], [6.68, 7.73, 20.69], [4.45, 5.9, 21.97], [6.68, 6.83, 23.26], [11.14, 4.1, 2.61], [8.91, 3.18, 3.9], [11.14, 5.0, 5.18], [8.91, 4.09, 6.48], [11.13, 3.19, 7.76], [8.91, 5.03, 9.03], [11.13, 4.08, 10.31], [8.9, 3.28, 11.57], [11.14, 4.98, 12.94], [8.9, 3.28, 14.3], [11.13, 4.08, 15.56], [8.91, 5.03, 16.84], [11.12, 3.19, 18.11], [8.91, 4.08, 19.39], [11.14, 5.0, 20.69], [8.91, 3.18, 21.97], [11.14, 4.1, 23.26], [11.14, 6.83, 2.61], [8.91, 5.9, 3.9], [11.14, 7.73, 5.19], [8.91, 6.83, 6.46], [11.14, 5.92, 7.76], [8.91, 7.72, 9.04], [11.17, 6.82, 10.32], [8.9, 5.89, 11.55], [10.92, 7.63, 12.94], [8.9, 5.89, 14.32], [11.17, 6.83, 15.55], [8.91, 7.72, 16.84], [11.14, 5.91, 18.11], [8.91, 6.82, 19.41], [11.14, 7.73, 20.69], [8.91, 5.9, 21.97], [11.14, 6.83, 23.26], [-0.01, 0.48, 12.94]], "top_of_the_easiest_route_A": [[2.23, 0.47, 0.0], [0.0, 2.27, 1.36], [0.0, 2.27, 24.51], [6.68, 0.47, 0.0], [4.46, 2.27, 1.36], [4.46, 2.27, 24.51], [6.68, 3.2, 0.0], [4.46, 5.0, 1.36], [4.46, 5.0, 24.51], [6.68, 5.92, 0.0], [4.46, 7.73, 1.36], [4.46, 7.73, 24.51], [11.14, 3.2, 0.0], [8.91, 5.0, 1.36], [8.91, 5.0, 24.51], [11.14, 5.92, 0.0], [8.91, 7.73, 1.36], [8.91, 7.73, 24.51], [2.22, 1.38, 2.62], [-0.0, 0.47, 3.9], [2.22, 2.3, 5.18], [-0.01, 1.41, 6.46], [2.22, 0.49, 7.72], [-0.02, 2.34, 9.02], [-0.05, 0.48, 11.67], [2.22, 2.24, 13.06], [0.03, 0.38, 14.34], [2.25, 1.3, 15.6], [0.02, 2.23, 16.86], [2.24, 0.4, 18.13], [0.01, 1.32, 19.41], [2.24, 2.24, 20.7], [0.0, 0.42, 21.98], [2.23, 1.36, 23.26], [6.68, 1.38, 2.61], [4.45, 0.47, 3.9], [6.68, 2.3, 5.19], [4.45, 1.42, 6.46], [6.67, 0.49, 7.75], [4.51, 2.36, 9.01], [6.73, 1.46, 10.34], [4.62, 0.82, 11.69], [6.71, 2.21, 13.01], [4.48, 0.34, 14.32], [6.69, 1.28, 15.56], [4.47, 2.22, 16.83], [6.7, 0.41, 18.13], [4.47, 1.32, 19.4], [6.69, 2.24, 20.7], [4.46, 0.43, 21.98], [6.69, 1.36, 23.26], [6.68, 4.11, 2.62], [4.45, 3.2, 3.9], [6.67, 5.03, 5.2], [4.44, 4.14, 6.45], [6.67, 3.23, 7.75], [4.43, 5.04, 9.02], [6.74, 4.09, 10.33], [4.46, 3.8, 11.67], [6.68, 4.9, 13.02], [4.47, 3.08, 14.25], [6.69, 4.03, 15.55], [4.47, 4.94, 16.8], [6.69, 3.14, 18.12], [4.47, 4.05, 19.41], [6.69, 4.97, 20.7], [4.46, 3.15, 21.97], [6.69, 4.09, 23.26], [6.68, 6.84, 2.61], [4.45, 5.93, 3.9], [6.68, 7.76, 5.2], [4.43, 6.86, 6.46], [6.66, 5.98, 7.8], [4.35, 7.77, 9.01], [6.0, 6.46, 10.78], [6.74, 7.66, 13.11], [4.46, 5.86, 14.16], [6.7, 6.74, 15.56], [4.47, 7.67, 16.83], [6.7, 5.86, 18.12], [4.46, 6.77, 19.4], [6.69, 7.7, 20.7], [4.46, 5.88, 21.97], [6.69, 6.82, 23.26], [11.14, 4.11, 2.61], [8.9, 3.2, 3.9], [11.13, 5.03, 5.18], [8.9, 4.15, 6.47], [11.11, 3.26, 7.75], [8.85, 5.1, 9.07], [11.08, 4.24, 10.32], [8.9, 3.38, 11.65], [11.17, 4.96, 12.95], [8.92, 3.1, 14.33], [11.17, 4.04, 15.54], [8.93, 4.94, 16.84], [11.16, 3.14, 18.13], [8.92, 4.06, 19.41], [11.15, 4.97, 20.7], [8.92, 3.15, 21.98], [11.14, 4.09, 23.26], [11.14, 6.84, 2.61], [8.9, 5.93, 3.9], [11.13, 7.76, 5.18], [8.9, 6.86, 6.47], [11.12, 5.97, 7.74], [8.98, 7.78, 9.01], [11.14, 6.86, 10.37], [8.82, 6.17, 11.56], [11.16, 7.7, 12.94], [8.95, 5.78, 14.25], [11.17, 6.74, 15.55], [8.93, 7.66, 16.83], [11.16, 5.86, 18.12], [8.92, 6.78, 19.41], [11.15, 7.7, 20.7], [8.92, 5.88, 21.98], [11.14, 6.82, 23.26], [2.31, 1.27, 10.46]]}, "run_times": ["search for forms and paths on the learned potential PET-MAD, 15 runs (119 to 129 atoms): 1 to 3,777 s each on 8 vCPUs (AMD EPYC 9755).", "search for forms and paths on the learned potential PET-MAD, 2 runs (119 to 121 atoms): 1,208 to 6,801 s each on 16 vCPUs (AMD EPYC 9755).", "force constants on the learned potential PET-MAD, from which DFT's optimiser starts, 6 runs (119 to 120 atoms): 35 to 135 s each on 8 vCPUs (AMD EPYC 9755).", "r²SCAN relaxations of forms, paths and saddles in the DFT code, 9 runs (119 to 120 atoms): 24 to 104 s each on one H100.", "r²SCAN single point, with a search for lower electronic states, in the DFT code, 17 runs (119 to 128 atoms): 33 to 79 s each on one H100.", "PBEsol stresses of the perfect crystal, for its lattice, in the DFT code (1 atoms): 5 s on 16 vCPUs (AMD EPYC).", "PBEsol single point, with a search for lower electronic states, in the DFT code, 8 runs (119 to 128 atoms): 20 to 29 s each on one H100.", "RPBE stresses of the perfect crystal, for its lattice, in the DFT code (1 atoms): 4 s on 16 vCPUs (AMD EPYC).", "RPBE single point, with a search for lower electronic states, in the DFT code, 8 runs (119 to 128 atoms): 20 to 37 s each on one H100.", "r²SCAN single point, with a search for lower electronic states, in the DFT code (120 atoms): 39 s on one H200.", "PBEsol single point, with a search for lower electronic states, in the DFT code (120 atoms): 22 s on one H200.", "RPBE single point, with a search for lower electronic states, in the DFT code (120 atoms): 23 s on one H200.", "r²SCAN relaxations of forms, paths and saddles in the DFT code, 4 runs (127 to 128 atoms): 589 to 1,581 s each on 8 vCPUs (AMD EPYC 9755).", "r²SCAN single point, with a search for lower electronic states, in the DFT code (128 atoms): 265 s on 16 vCPUs (AMD EPYC).", "PBEsol single point, with a search for lower electronic states, in the DFT code (128 atoms): 143 s on 16 vCPUs (AMD EPYC).", "RPBE single point, with a search for lower electronic states, in the DFT code (128 atoms): 108 s on 16 vCPUs (AMD EPYC)."]}